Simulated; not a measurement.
{"formula": "C14H14BrNO5", "space_group": "P2_1", "property": "point defect", "of": {"defect": "F on O's site", "site": ["O", "2a", 0.4641, 0.913, 0.177]}, "method": {"name": "HSE06 supercell at one k-point, with the atoms held where r²SCAN+rVV10 left them after a search in PBEsol, and corrected for its size", "program": "VASP 6.6.1, with our DFT code for the band gap and the permittivities, and pydefect 0.10.1 for the correction"}, "notes": ["Only the nearest neighbours are listed, so longer bonds may be left out."], "caution": "Some of these results are doubtful; see the notes after them.", "values": {"host_band_gap_eV": 2.93, "stable_charges": [1, 0, -1], "transition_levels": [{"charges": "+1/0", "above_valence_band_eV": 0.35, "below_conduction_band_eV": 2.57}, {"charges": "0/-1", "above_valence_band_eV": 2.73, "below_conduction_band_eV": 0.2}]}, "structure": {"cell": {"a": 9.898, "b": 6.979, "c": 11.004, "beta": 116.38}, "sites": [["C", "2a", 0.0278, 0.0076, 0.2161], ["C", "2a", 0.0193, 0.5814, 0.5938], ["C", "2a", 0.0477, 0.5, 0.0549], ["C", "2a", 0.1031, 0.9866, 0.0381], ["C", "2a", 0.1238, 0.5135, 0.8762], ["C", "2a", 0.1411, 0.9925, 0.1754], ["C", "2a", 0.1611, 0.513, 0.0141], ["C", "2a", 0.1722, 0.6537, 0.6938], ["C", "2a", 0.2383, 0.5276, 0.8217], ["C", "2a", 0.2776, 0.3315, 0.7823], ["C", "2a", 0.2804, 0.6722, 0.6302], ["C", "2a", 0.326, 0.4769, 0.5997], ["C", "2a", 0.3957, 0.3448, 0.7239], ["C", "2a", 0.4278, 0.1506, 0.6805], ["H", "2a", 0.1506, 0.7959, 0.7241], ["H", "2a", 0.1904, 0.9706, 0.0053], ["H", "2a", 0.1776, 0.2586, 0.7071], ["H", "2a", 0.2286, 0.7579, 0.5379], ["H", "2a", 0.2581, 0.9839, 0.2498], ["H", "2a", 0.2276, 0.4038, 0.5221], ["H", "2a", 0.278, 0.5251, 0.0879], ["H", "2a", 0.3403, 0.596, 0.8974], ["H", "2a", 0.3243, 0.0851, 0.6056], ["H", "2a", 0.3797, 0.7506, 0.7015], ["H", "2a", 0.4086, 0.4915, 0.5594], ["H", "2a", 0.4733, 0.0349, 0.1388], ["H", "2a", 0.48, 0.054, 0.7668], ["H", "2a", 0.5063, 0.1707, 0.6364], ["O", "2a", 0.0289, 0.0838, 0.5281], ["O", "2a", 0.0733, 0.0118, 0.3549], ["O", "2a", 0.3116, 0.0267, 0.8759], ["O", "2a", 0.4143, 0.2624, 0.0141], ["O", "2a", 0.4641, 0.913, 0.177], ["N", "2a", 0.3374, 0.1973, 0.8999], ["Br", "2a", 0.0993, 0.5059, 0.2432]], "relaxed_in": "r²SCAN+rVV10", "starting_structure": "a measured one from the Crystallography Open Database"}, "ground_state": {"method": "r²SCAN+rVV10", "program": "our DFT code", "energy_above_hull_meV_per_atom": 320, "magnetic_order": "none"}, "notes_on_the_results": {"notes": ["Charges from +1 to −1 were calculated, in a supercell of 140 atoms whose images lie 11.1 Å apart. There, at one mean-value k-point, away from Γ, VASP relaxed 13 defect structures with PBEsol, and then, with r²SCAN+rVV10, the best at each charge that the defect held. A relaxation stops, often at its first step in the second functional, once it is predicted to gain under 4 meV more in the first or 8 meV in the second, and that gain is counted. One that runs out of steps may have up to 50 meV left. The size correction (after Kumagai and Oba) uses a static permittivity of 2.8 to 3.6 by axis. Of three sites it is on the one that is lowest at a charge of +1, by 0.71 and 1.11 eV in PBEsol. Its other charges were started only there, and on another site its levels may differ. Of the five sites that O has, only three were calculated.", "VASP then ran HSE06 on three of the defect's structures and on the perfect cell, with the atoms held. Those are the states that were stable in r²SCAN or might become so, and the hybrid hasn't tested any other charge. The valence-band top is the perfect cell's highest level, moved by r²SCAN's step from its k-point to the true top, and the gap of 2.9 eV is HSE06's by our DFT code.", "As the Fermi level rises through the gap, the defect's charge goes from +1 to 0, then −1. (+1/0) lies 0.35 eV above the valence-band top and 2.57 eV below the conduction-band bottom. (0/−1) lies 2.73 eV above the valence-band top and 0.20 eV below the conduction-band bottom.", "Counting from the valence-band top, the study from r²SCAN+rVV10's energies, in the same gap, has (+1/0) at 0.46 eV; (0/−1) at 2.53 eV.", "At a charge of +1, it has 1 C at 1.49 Å and 1 H at 1.55 Å, where O had 1 H at 0.97 Å and 1 C at 1.41 Å, and lies 0.4 Å off the site, and one H atom has moved 0.9 Å away from the defect's site. At a charge of 0, with one unpaired electron and 87% of the atoms' spin on one N and one O, it has 1 C at 1.45 Å and 1 H at 1.76 Å, where O had 1 H at 0.97 Å and 1 C at 1.41 Å, and lies 0.3 Å off the site, and one H atom has moved 0.9 Å away from the defect's site. At a charge of −1, it has 4 H at 1.84 to 2.04 Å, where O had 1 H at 0.97 Å, and lies 1.7 Å off the site, and one H atom has moved 1.2 Å off its site.", "In the study in r²SCAN, the last electron at a charge of −1 is bound hardly more deeply, if at all, than one that traps itself in the perfect crystal, which gains 0.59 eV with its self-interaction avoided. So it may belong or pass to the host, and that charge may not be stable. HSE06 often makes so wide a gap too narrow, by a few tenths of an eV or, in the widest, by over 2 eV, so levels may lie further from one edge or both than is given, and one just inside the true gap may be missed.", "The remaining notes are on the crystal's structure and ground state.", "In our tests on crystals of molecules, so narrow a gap in r²SCAN+rVV10 was typically 25 to 40% narrower than HSE06's, which may itself be too narrow."], "on_the_method": {"known_error": "Twenty donors' levels were 0.13 eV from measured ones on average, but the eight deeper than 0.1 eV were 0.3 off and the worst 1.2."}}, "run_times": {"this_property": ["Our DFT code, r²SCAN single point, 2 runs (70 atoms): 9 s (18 k-points) and 46 s (60 k-points) on 16 vCPUs.", "Our DFT code, r²SCAN single point with band energies, 3 runs (70 atoms): from 22 s (45 k-points, bands at 4 k-points) to 40 s (18 k-points, bands at 23 k-points) on 16 vCPUs, summing to 92 s.", "Our DFT code, HSE06 single point with band energies (70 atoms, 18 k-points, bands at 2 k-points): 4.7 min on 32 vCPUs (Intel Xeon).", "Our DFT code, r²SCAN DFPT Γ-point phonons, permittivity and Born charges with their ground state (70 atoms, 24 k-points, further k-points of its own for the field's response): 4.3 min on 16 vCPUs (AMD EPYC).", "pydefect, finite-size charge corrections, 14 runs: 2 to 3 s each on 4 vCPUs, summing to 32 s.", "Its runs, timed or not, include those on the perfect crystal, and the semilocal search for the defect's structures."]}}